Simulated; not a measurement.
{"property": "migration barrier, by several methods", "host": "La2O3", "host_structure": "hexagonal", "defect": "interstitial K", "charge": 1, "unpaired_electrons": 0, "definition": "The highest point of the lowest path that was found on which the guest can travel without end in at least one direction, counted from the defect's lowest form (a form is a relaxed local minimum), at a fixed charge and spin. As for diffusion in equilibrium, the path needn't pass through that form, though a guest that starts there has to get out of it first. The guest may take a host atom's site while that atom stays beside it (within 3.3 Å for the lowest form, unless the path has a lower one, and about 4.7 Å on the way, or 0.3 Å more in the larger cell). It leaves out the energy to form the defect, and any trapping at others. That path is r²SCAN's, for travel within the (0 0 1) plane. Only this charge was tried. It needn't be the stable one at a given Fermi level.", "in_every_method": "The structures are r²SCAN's, in fixed supercells on the host's r²SCAN lattice, and the other methods' values are at those. A method shares the doubts of those that it builds on. There is no zero-point, thermal or spin–orbit term, and the two functionals have no added dispersion term. The values are for supercells with no spin polarisation, and a state with opposite moments on two parts of the defect can be lower. A charged cell has a uniform background, and no correction, which would nearly cancel in a barrier.", "check_against_measurements": "The only measured barriers of interstitials in oxides were of H, Li and He in TiO₂, SnO₂ and In₂O₃. The methods agreed far better with each other than with those. The search can miss a lower form or path, which no later method would mend, and a measured barrier can include trapping or be along a harder direction.", "methods": [{"method": "r²SCAN", "program": "dft", "how": "Plane-wave PAW DFT, on the host's r²SCAN lattice, with the supercell fixed and all atoms free. Forms were relaxed from many starts and joined by climbing-image elastic bands, in r²SCAN at 420 eV, in 90 sites with one mean-value k-point. The search then went on from its low forms and hops in 240 sites with the Γ point. In all it took 50 relaxations and 24 bands in r²SCAN. r²SCAN's barrier is from single points on the deciding structures, at 520 eV with one mean-value k-point. Those runs were made earlier, and aren't among the times below.", "known_error": "It missed 5 measured barriers in oxides by 0.42 eV on average (at worst 1.16 too low).", "barrier_eV": 1.17}, {"method": "HSE06", "program": "dft", "how": "r²SCAN's value, plus the change from r²SCAN to HSE06 in self-consistent single points, in 90 sites at 520 eV with one mean-value k-point.", "known_error": "It missed 5 measured barriers in oxides by 0.44 eV on average (at worst 1.17 too low).", "barrier_eV": 1.0}, {"method": "RPA+ on r²SCAN's orbitals", "program": "dft", "how": "r²SCAN's value, plus the change from r²SCAN to exact exchange with random-phase correlation and a local short-range correction, evaluated once on r²SCAN's orbitals. That is for the whole cell of 90 sites at 500 eV, without the cores' correlation, at the one k-point (½, ½, 0).", "known_error": "It missed 5 measured barriers in oxides by 0.47 eV on average (at worst 1.16 too low). Another k-point moved its change by up to 0.24 eV in a test with a small gap, and by 0.03 or less in four others.", "barrier_eV": 1.32, "each_run_with_its_scf": ["33.9 minutes on 32 vCPUs, with 26 GiB", "33.9 minutes on 32 vCPUs, with 26 GiB"]}, {"method": "RPA+ on HSE06's orbitals", "program": "dft", "how": "HSE06's value, plus the change from HSE06 to exact exchange with random-phase correlation and a local short-range correction, evaluated once on HSE06's orbitals. That is for the whole cell of 90 sites at 500 eV, without the cores' correlation, at the one k-point (½, ½, 0).", "known_error": "It missed 5 measured barriers in oxides by 0.47 eV on average (at worst 1.16 too low). Other k-points moved its change by up to 0.05 eV in five hops in Si and Ge.", "barrier_eV": 1.32, "each_run_with_its_scf": ["37.9 minutes on 32 vCPUs, with 42 GiB", "53.6 minutes on 32 vCPUs, with 42 GiB"]}, {"method": "CCSD(T) embedded in RPA+", "program": "dft", "how": "The value in RPA+ on HSE06's orbitals, plus the change when coupled cluster with singles, doubles and perturbative triples replaces it for a region around the defect, in the same cell and at the same k-point. It keeps about 8 to 11 virtual natural orbitals for each occupied one, with an MP2 correction for more. The rest of the crystal stays in RPA+.", "known_error": "It missed 5 measured barriers in oxides by 0.46 eV on average (at worst 1.13 too low). A larger region or more virtual orbitals moved it by up to 0.03 eV in five simple closed-shell hops.", "why_null": "It wasn't run, since a region of whole shells, with all the nearest neighbours of the atoms that change, would have over about 48 occupied orbitals, the limit that was set for these machines' memory.", "barrier_eV": null}], "structures": {"about": "r²SCAN's places in the smaller cell, in Å, of the atoms near the change, at the minimum and then at the saddle, where like atoms are paired by nearness. The saddle needn't lie beside the minimum, so the arrows needn't show a single hop, and an atom's periodic image may be nearer to the guest than the place that is shown.", "unit_cell_ang": [[3.936, 0.0, 0.0], [-1.968, 3.408, 0.0], [0.0, 0.0, 6.124]], "supercell_ang": [[-5.904, 10.225, 0.0], [-5.904, -10.225, 0.0], [0.0, 6.817, 12.248]], "atoms": ["K 0.00 0.00 0.00 → 0.99 -1.70 -0.01", "O 0.00 -2.31 -0.94 → 0.02 -2.26 -2.09", "O 2.00 -1.16 0.92 → 1.95 -1.15 2.08", "La 0.00 -2.41 1.64 → -0.22 -2.40 2.36", "La 2.09 -1.20 -1.65 → 2.19 -1.01 -2.37", "O 0.00 -4.58 0.87 → -0.01 -4.22 0.82", "O 3.97 -2.29 -0.89 → 3.67 -2.10 -0.83", "La 0.00 -4.54 -1.57 → -0.03 -4.60 -1.64", "La 3.94 -2.27 1.56 → 4.00 -2.27 1.63", "O 3.92 -0.07 -3.06 → 4.11 0.10 -3.06", "O -1.90 -3.43 3.04 → -2.14 -3.51 3.04", "La -2.09 -1.20 -1.65 → -2.03 -1.14 -1.64", "La 2.09 1.21 1.63 → 2.01 1.19 1.63", "O -2.00 -1.16 0.92 → -1.69 -1.31 0.82", "O 2.00 1.15 -0.94 → 1.99 0.82 -0.83", "La 1.95 -1.13 4.57 → 2.01 -1.11 4.56", "La 0.00 -2.26 -4.59 → -0.04 -2.29 -4.57", "O 0.00 2.31 0.93 → 0.05 2.23 0.90", "O -2.00 1.15 -0.94 → -1.95 1.08 -0.91", "O 1.90 -3.43 3.04 → 1.91 -3.79 3.20", "O 2.02 -3.36 -3.06 → 2.33 -3.55 -3.21", "O 0.00 -2.26 5.24 → -0.05 -2.30 5.01", "O 1.95 -1.13 -5.25 → 2.02 -1.11 -5.02", "O 0.00 0.01 -3.07 → 0.06 0.38 -3.21", "O 0.00 -0.01 3.06 → -0.35 0.14 3.20", "O 3.93 0.08 3.04 → 4.20 0.15 3.10", "O -2.02 -3.36 -3.06 → -2.23 -3.56 -3.11", "La -2.09 1.20 1.64 → -1.94 1.08 1.53", "La 0.00 2.41 -1.65 → 0.04 2.22 -1.54", "La -1.95 -1.13 4.57 → -2.05 -0.99 4.67", "La 3.95 -2.28 -4.60 → 4.02 -2.42 -4.68", "La 0.00 -4.56 4.58 → 0.09 -4.69 4.67", "La 1.95 1.13 -4.59 → 1.88 1.29 -4.68"]}, "run_times": ["r²SCAN single point, in the DFT code, 2 runs (91 atoms): 16 to 19 s each on 16 vCPUs (AMD EPYC).", "HSE06 single point, in the DFT code, 2 runs (91 atoms): 68 to 75 s each on 16 vCPUs (AMD EPYC).", "RPA+ single point on r²SCAN's orbitals, in the DFT code, 2 runs (91 atoms): 2,033 to 2,038 s each on 32 vCPUs (AMD EPYC).", "RPA+ single point on HSE06's orbitals, in the DFT code, 2 runs (91 atoms): 2,275 to 3,220 s each on 32 vCPUs (AMD EPYC)."]}